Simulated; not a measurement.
{"formula": "Zr2IrSi", "space_group": "Amm2", "property": "plasma frequency and Fermi velocity", "method": {"name": "r²SCAN", "program": "The DFT code and BoltzTraP2 26.3.1", "known_error": "In our tests on 28 metals, its plasma frequencies missed the measured ones by 13% in the median and were mostly too high, most of all in the magnets Fe and FeSn, at 1.7 and 2.6 times the measured."}, "notes": ["BoltzTraP2 interpolated the bands from 469 irreducible k-points. The sums over the Fermi surface are at 300 K, without spin–orbit coupling. The plasma frequency is Drude's, unscreened. All electrons are taken to have one mean free path λ, which isn't calculated. Correlations that make electrons heavier are left out."], "values": {"plasma_frequency_eV": 3.85, "rms_fermi_velocity_1e5_m_per_s": 3.92, "resistivity_times_mean_free_path_1e-16_ohm_m2": 14.5, "lowest_plasma_frequency_eV": 3.36, "highest_plasma_frequency_eV": 4.27, "resistivity_times_mean_free_path_along_best_axis_1e-16_ohm_m2": 13.6, "resistivity_times_mean_free_path_along_worst_axis_1e-16_ohm_m2": 15.7}, "structure": {"cell": {"a": 3.918, "b": 3.738, "c": 10.125}, "sites": [["Zr", "2a", 0, 0, 0], ["Zr", "2b", 0.5, 0, 0.2853], ["Ir", "2a", 0, 0, 0.7282], ["Si", "2b", 0.5, 0, 0.5652]], "relaxed_in": "r²SCAN", "starting_structure": "a calculated one from the Alexandria database"}, "ground_state": {"method": "r²SCAN", "program": "dft", "energy_above_hull_meV_per_atom": 59, "magnetic_order": "none"}, "notes_on_the_results": {"notes": ["The plasma frequency is 4.27 eV along b, 3.87 along a and 3.36 along c, with a root mean square of 3.85. On their own k-mesh, these sums have 0.69 states per eV and atom at the Fermi level.", "The resistivity times λ is 13.6 × 10⁻¹⁶ Ω m² along a, 14.2 along b and 15.7 along c, with a harmonic mean of 14.5."]}, "run_times": {"this_property": ["r²SCAN single point with band energies, 3 runs (4 atoms, 576 k-points): from 12 s (bands at 170 k-points) to 23 s (bands at 320 k-points) on 4 vCPUs (AMD EPYC), summing to 53 s.", "BoltzTraP2, band interpolation and Boltzmann transport, 2 runs (4 atoms, 4 bands): 6 s (170 irreducible k-points) and 6 s (469 irreducible k-points) on 4 vCPUs (AMD EPYC).", "Together these used 4.3 vCPU-minutes."]}}